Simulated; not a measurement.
{"formula": "RbNaZn2P2", "space_group": "P-3m1", "property": "refractive index and optical absorption", "method": {"name": "r²SCAN by independent particles, moved to HSE06's gap, without excitons, local fields, phonons or spin–orbit coupling", "program": "dft", "known_error": "In our tests on 54 crystals with direct gaps over 1.2 eV, it missed the refractive index measured below the gap by 3% on average, while Abbe numbers were about a quarter too high, and absorption near the edge was often only half the measured."}, "notes": ["The onsets share the error of HSE06's gap. In our tests on 150 semiconductors to which it gave 1 to 4 eV, HSE06 missed the measured gap by 0.3 eV on average, and was up to about 1 eV too narrow in ionic ones.", "The remaining notes are on the crystal's structure and ground state.", "The gap in r²SCAN is typically 20 to 30% too narrow, by our tests."], "caution": "Some of these results are doubtful; see the notes after them.", "values": {"refractive_index_at_long_wavelengths": 2.68, "electronic_permittivity": 7.2, "refractive_index_at_589_nm": 3.08, "refractive_index_at_589_nm_by_polarisation": {"across c": 3.31, "along c": 2.54}, "birefringence_at_long_wavelengths": 0.542, "birefringence_at_589_nm": 0.768, "abbe_number": null, "onset_of_direct_absorption_at_1_per_μm_eV": 1.68, "onset_above_band_gap_eV": 0.07, "onset_of_direct_absorption_at_10_per_μm_eV": 2.59, "direct_absorption_at_589_nm_per_μm": 2.3, "efficiency_of_an_ideal_solar_cell_0.5_μm_thick_by_direct_absorption_percent": 26.1}, "structure": {"cell": {"a": 4.046, "c": 9.678}, "sites": [["Rb", "1a", 0, 0, 0], ["Na", "1b", 0, 0, 0.5], ["Zn", "2d", "1/3", "2/3", 0.2854], ["P", "2d", "1/3", "2/3", 0.7206]], "relaxed_in": "r²SCAN", "starting_structure": "a calculated one from the Open Quantum Materials Database"}, "ground_state": {"method": "r²SCAN", "program": "dft", "energy_above_hull_meV_per_atom": 0, "magnetic_order": "none"}, "notes_on_the_results": {"notes": ["Every transition is moved up by 0.31 eV, which makes the least direct gap 1.62 eV, as in HSE06. That is also its band gap.", "The transition across r²SCAN's least direct gap, at Γ, is allowed: its Kane energy 2|p|²/m is 4.33 eV, as a mean over polarisations (6.5 across c and 0.00 along c). That is summed over the 2 transitions within about 0.03 eV of the lowest.", "Some polarisation reaches 1 per μm at 1.65 eV, and at 2.54 eV all of them do, a spread of 0.89 eV. By axis, it is first reached at 1.65 eV across c and 2.54 eV along c.", "Up to 9 eV, the mean ε₂, smoothed by 0.1 eV, has peaks of 8.6 at 3.3 eV, 13 at 4.7 eV and 5.8 at 6.9 eV.", "Light of 589 nm lies above the direct gap, so the index there is the real part of a complex one, which we haven't tested and which can change fast with the wavelength. The mean index rises by 0.6331 from 656 to 486 nm, for an Abbe number of 3.3, which doesn't count, since the crystal absorbs at or near those wavelengths.", "Sunlight (AM1.5G) offers 25.0 mA/cm² above the band gap of 1.62 eV, of which a film 500 nm thick on a mirror, with no reflection at its front, absorbs 21.6. With only the radiative loss of a perfect absorber with that gap, a film's efficiency would be 26.1%."]}, "run_times": {"this_property": ["HSE06 single point with band energies (6 atoms, 144 k-points, bands at 4 k-points): 14 s on 16 vCPUs (AMD EPYC).", "r²SCAN single point with independent-particle optics (6 atoms, 144 k-points, 53 bands, k·p interpolation between the k-points): 30 s on 4 vCPUs (AMD EPYC).", "r²SCAN single point with independent-particle optics (6 atoms, 144 k-points, 1 k-point for the optics, 10 empty bands): 10 s on 4 vCPUs (AMD EPYC).", "Together these used 6.4 vCPU-minutes."]}}